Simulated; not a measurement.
{"formula": "La2RuAl", "space_group": "P6_3cm", "property": "electric field gradients and quadrupole couplings", "method": {"name": "r²SCAN", "program": "dft", "known_error": "In our tests on 74 crystals, 83 quadrupole couplings of various elements lay typically 10% from the measured ones, and within 25% four times in five, though small ones can be far off."}, "notes": ["The gradients are for atoms at rest. Vzz is the tensor's principal value of largest size. A coupling is the size of eQVzz/h, for the isotope's tabulated quadrupole moment Q (Stone, IAEA, INDC(NDS)-0833, 2021). A site's number counts its element's sites in the structure's order."], "caution": "Some of these results are doubtful; see the notes after them.", "values": {"sites": {"La1": {"Vzz_1e21_V_per_m2": -5.71, "asymmetry": 0.65, "isotope": "139La", "quadrupole_coupling_size_MHz": 28.5, "highest_NQR_line_MHz": 5.83}, "La2": {"Vzz_1e21_V_per_m2": 16.7, "asymmetry": 0.65, "isotope": "139La", "quadrupole_coupling_size_MHz": 83.4, "highest_NQR_line_MHz": 17.1}, "Ru": {"Vzz_1e21_V_per_m2": 22.2, "asymmetry": 0.12, "isotope": "101Ru", "quadrupole_coupling_size_MHz": 247, "highest_NQR_line_MHz": 73.8}, "Al1": {"Vzz_1e21_V_per_m2": -0.06, "asymmetry": 0.0, "Vzz_axis": "along c", "isotope": "27Al", "quadrupole_coupling_size_MHz": 0.222, "highest_NQR_line_MHz": 0.067}, "Al2": {"Vzz_1e21_V_per_m2": 2.36, "asymmetry": 0.0, "Vzz_axis": "along c", "isotope": "27Al", "quadrupole_coupling_size_MHz": 8.36, "highest_NQR_line_MHz": 2.51}}}, "structure": {"cell": {"a": 7.988, "c": 10.622}, "sites": [["La", "6c", 0.2628, 0, 0], ["La", "6c", 0.4113, 0, 0.2989], ["Ru", "6c", 0.3398, 0, 0.6499], ["Al", "2a", 0, 0, 0.2376], ["Al", "4b", "1/3", "2/3", 0.0889]], "relaxed_in": "r²SCAN", "starting_structure": "a guess, made by putting other elements into another crystal's structure, and relaxing or resizing it with learned potentials"}, "ground_state": {"method": "r²SCAN", "program": "dft", "energy_above_hull_meV_per_atom": 30, "magnetic_order": "none"}, "notes_on_the_results": {"notes": ["By Löwdin's projections, Al1's p orbital along the axis of Vzz holds 0.74 electrons, and the two across it 0.75 each on average; Al2's p orbital along the axis of Vzz holds 0.69 electrons, and the two across it 0.74 each on average. These counts move charge from anions to cations, so they compare only between sites with like neighbours, and to about 0.03 electron. In our tests an imbalance of under 0.2 electron followed the gradient poorly.", "At La1, La2 and Ru, a coarser mesh of k-points may change the gradient by up to a quarter, or by 0.04 × 10²¹ V/m² where it is small."]}, "run_times": {"this_property": ["r²SCAN single point with electric field gradients, 2 runs (24 atoms): 33 s (245 k-points) and 81 s (384 k-points) on 16 vCPUs (Intel Xeon).", "r²SCAN single point (24 atoms, 245 k-points): 54 s on 16 vCPUs (Intel Xeon).", "Together these used 45 vCPU-minutes."]}}